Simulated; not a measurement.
{"formula": "Mn2InO4", "space_group": "I4_1/amd", "property": "relaxed structure and formation energy", "method": {"name": "r²SCAN+U (U = 1.7 eV on Mn)", "program": "dft", "known_error": "On oxides and halides with a U in our tests, it missed measured formation enthalpies by 0.03 eV per atom and volumes by 1% on average. Its competing phases and elements may have used any of our builds. Put on one zero, their energies agreed within 0.13 meV per atom in nine of ten, but about one magnetic run in fifty ended in another state."}, "notes": ["A learned potential took the relaxation's first steps, and DFT finished it. No distortion of lower symmetry was looked for, except any that an order of spins or orbitals brings, so the crystal may be unstable against one.", "The hull is built from a list of measured and predicted phases of these elements, in the same method. Most of those were relaxed by a learned potential and then loosely by DFT, which in a few left the potential's cell as it was.", "The energies of the metals with a U, and of O₂, F₂ and Cl₂, each have a shift that is fitted to measured formation enthalpies.", "The states at the Fermi level are averaged over about 0.1 eV.", "The formation energy is relative to Mn's fitted energy, tetragonal In and O₂'s fitted energy.", "Our list of phases has no other structure of this formula, so none was compared.", "r²SCAN+U can choose the wrong magnetic order, or give one to a crystal that really has none."], "caution": "Some of these results are doubtful; see the notes after them.", "structure": {"origin_choice": 2, "cell": {"a": 6.071, "c": 9.263}, "sites": [["Mn", "8c", 0, 0, 0], ["In", "4b", 0, 0.25, 0.375], ["O", "16h", 0, 0.0264, 0.7567]], "relaxed_in": "r²SCAN+U (U = 1.7 eV on Mn)", "before_relaxation": {"source": "a calculated one from the Open Quantum Materials Database", "space_group": "Fd-3m", "origin_choice": 2, "cell": {"a": 8.816}, "sites": [["Mn", "16c", 0, 0, 0], ["In", "8b", 0.375, 0.375, 0.375], ["O", "32e", 0.2384, 0.2384, 0.2384]]}}, "values": {"formation_energy_eV_per_atom": -1.928, "energy_above_hull_meV_per_atom": 80, "band_gap_eV": 0.0, "states_at_fermi_level_per_eV_per_atom": 0.36, "unenhanced_sommerfeld_coefficient_mJ_per_K2_per_mol_of_atoms": 0.84, "density_g_per_cm3": 5.62, "volume_Å3_per_atom": 12.19, "magnetic_order": "antiferromagnetic", "kind_of_order_is_decided_in_this_method": false, "net_moment_μB_per_formula_unit": 0.0, "dimensions_of_bonding": 3, "is_polar": false, "nearest_neighbours_Å": {"Mn–O": 2.04, "In–O": 2.07}, "neighbours": {"Mn": "6 O (4 at 2.04 and 2 at 2.26 Å) [MnO₆ octahedron, uneven bonds, angles 84 to 96°]", "In": "4 O at 2.07 Å [InO₄ tetrahedron]", "O": "3 Mn (2 at 2.04 and 1 at 2.26 Å) and 1 In at 2.07 Å"}, "shortest_distances_of_other_pairs_Å": {"Mn–Mn": 3.04, "Mn–In": 3.59, "In–In": 3.82}, "lowest_mixture_of_other_formulas": [{"formula": "Mn3O4", "space_group": "I4_1/amd", "share_of_atoms": 0.5, "formation_energy_eV_per_atom": -2.061}, {"formula": "MnIn2O4", "space_group": "Fd-3m", "share_of_atoms": 0.5, "formation_energy_eV_per_atom": -1.954, "structure_is_from": "the Materials Project"}], "energy_above_that_mixture_meV_per_atom": 80}, "notes_on_the_results": {"notes": ["The crystal's relaxation began in space group Fd-3m with 14 atoms in the primitive cell, and didn't keep that symmetry.", "Through its 6 O, Mn shares edges with 6 Mn, and corners with 6 In. Through its 4 O, In shares corners with 12 Mn.", "Against the structure on which the magnetic orders were first compared, the lowest one's relaxation strains the crystal by up to 5.2% and shifts atoms by up to 0.05 Å.", "Occupations of the d shells' natural orbitals, out of 1 for each spin, with U = 1.7 eV on Mn: Mn, majority 1.00 × 3, 0.98, 0.73 and minority 0.16, 0.11, 0.05, 0.04 × 2.", "The electrons with a U may settle in several states, and this is the lowest that a search found in this cell.", "The crystal comes out as a metal with its U, which suits insulators: a U favours moments, and an order of charges or orbitals that would open a gap can be missed."]}, "run_times": {"relaxation_and_ground_state": ["The learned potential PET-OMat, first guess at the structure, which DFT may not use (14 atoms): 11 s on 4 vCPUs (AMD EPYC).", "r²SCAN+U single point, 23 runs (spin-polarised): from 14 s (14 atoms, 4×4×4 k-mesh) to 59 s (28 atoms, 64 k-points, light settings) on 4 vCPUs (Intel Xeon), summing to 12 min.", "r²SCAN+U single point, 13 runs (spin-polarised): from 10 s (28 atoms, 64 k-points, light settings) to 50 s (28 atoms, 256 k-points) on 16 vCPUs, summing to 5.8 min.", "r²SCAN+U search for the lowest filling of the orbitals, 3 runs (spin-polarised, light settings): from 11 s to 66 s (both of those: 14 atoms, 16 k-points) on 4 vCPUs (Intel Xeon), summing to 2.0 min.", "r²SCAN+U relaxation, 14 runs (spin-polarised): from 11 s (14 atoms, 6×6×6 k-mesh, 5 steps) to 2.9 min (28 atoms, 108 k-points, 7 steps) on 16 vCPUs, summing to 11 min.", "r²SCAN+U single point with band energies (28 atoms, 256 k-points, bands at 88 k-points, spin-polarised): 68 s on 16 vCPUs (Intel Xeon).", "Together these used 5.9 vCPU-hours."]}}